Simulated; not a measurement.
{"fragment": "CH3CH(CH3)CH3", "formula": "C4H10", "face": "NiAl(110)", "about": "Part of a network of reactions for the thermal atomic layer deposition of NiAl on itself. The slab was cut from the crystal at rev-vdW-DF2's lattice (a = 2.881 Å), and is 6.2 Å thick, with its lowest 50% of atoms held and Al and Ni outermost. In rev-vdW-DF2 it had the lowest surface energy of 8 endings of 5 low-index faces that aren't polar, each in its smallest cell, at chemical potentials midway between those of the film's equilibria with its two neighbouring solids. In rev-vdW-DF2's tests of this slab with Cl, CO and an adatom, a finer k-mesh than the energies' moved an energy of adsorption by up to 0.02 eV (1.2%), a wider cell (where the site was the same) by 0.01 eV (1.1%), and more held layers by 0.04 eV (2.9%), where the percentages are of those energies' mean size.", "method": "Plane-wave PAW DFT. rev-vdW-DF2 made the structures and vibrations, from starts that learned potentials proposed, and r²SCAN+rVV10, optB88-vdW and RPBE are single points on those structures. optB88-vdW is close kin to rev-vdW-DF2, so their agreement shows little, and RPBE has no dispersion, so it binds large fragments too weakly. A star marks what is adsorbed. Each fragment is alone in its cell on a clean face, where a film that grows is crowded and rough. Energies are electronic, with no zero-point energy unless they say so. The slab is Al32Ni32, with its lowest 32 atoms held, in a cell of 0.94 nm² by 25 Å, with a dipole correction. Its k-mesh is 2×2 shifted for structures and 3×3 for energies, which are extrapolated from a Gaussian smearing of 0.2 eV. Each energy had a search for lower electronic states. rev-vdW-DF2's also tested for a magnet, and the other methods have spin only where it found one. Free molecules and solids were relaxed in rev-vdW-DF2 too, in cells and meshes of their own, and each method has one cutoff for them and the slab. Atoms count as bonded within 1.22 times the sum of their covalent radii plus 0.1 Å, and hollows of different stacking aren't told apart. Wavenumbers are with the slab held still, so by the reduced mass the stretch of a bond to one of its atoms is too low, by up to about half where that atom is much the lighter.", "search": "The learned potential PET-MAD relaxed 112 starts, which were made by docking it at random sites. It then tried 64 changes to the lowest. Another learned potential relaxed 144 more starts. DFT relaxed 5 of the proposed structures.", "known_errors": ["Against 9 binding energies of H, O and small molecules on Ru, Rh and Ir, derived from measurements, the mean absolute error was 0.33 eV (29% of the mean size) in rev-vdW-DF2, 0.49 (43%) in r²SCAN+rVV10, 0.33 (29%) in optB88-vdW and 0.29 (25%) in RPBE. In rev-vdW-DF2, all of them were too strong. RPBE's error is mostly that of NH₃ and two alkanes, which it binds too weakly or not at all. In rev-vdW-DF2, 7 differences between them of over 0.2 eV (0.61 on average) were 25% off, and 100% had the right sign. So rev-vdW-DF2 missed our pass mark (0.2 eV and 25%, with differences under 50% off and 85% right in sign). Trends between faces are barely tested. No measured case had a halogen, a precursor or a large ligand, or was on Mo or a compound.", "A random 75 early fragments were searched again, about three times as hard and from another seed. In rev-vdW-DF2 that found a state over 0.1 eV lower (3% of a mean formation energy) in 6 of them, by at most 0.8 eV. The larger ones among them had had about 50 to 65 starts on PET-MAD, where later ones have 112."], "adsorption_energy_eV": {"reaction": "CH3CH(CH3)CH3(g) → CH3CH(CH3)CH3*", "rev-vdW-DF2": -0.36, "r²SCAN+rVV10": -0.39, "optB88-vdW": -0.45, "RPBE": 0.23, "range": "0.68 eV, 190% of their mean size (0.09 eV without RPBE)", "signs": "differ, but only by RPBE's"}, "formation_energy_eV": {"reaction": "4 CH4(g) → CH3CH(CH3)CH3* + 3 H2(g)", "rev-vdW-DF2": 1.53, "r²SCAN+rVV10": 1.76, "optB88-vdW": 1.45, "RPBE": 2.59, "range": "1.14 eV, 62% of their mean size (0.31 eV without RPBE)", "signs": "agree"}, "desorption": {"about": "Whole, by detailed balance with an ideal gas, assuming that every collision sticks with no barrier, on 15 sites a nm². It may react sooner. The adsorbate's atoms vibrate harmonically on a rigid slab, with imaginary modes and those under 50 cm⁻¹ raised to that, which understates the entropy of what is loosely bound.", "°C": [200, 300, 400], "rev-vdW-DF2_zero_point_change_on_adsorbing_eV": -0.01, "free_energy_of_adsorption_at_10_Pa_eV": {"rev-vdW-DF2": [0.72, 0.94, 1.15], "r²SCAN+rVV10": [0.7, 0.92, 1.13], "optB88-vdW": [0.64, 0.86, 1.07]}, "log10_rate_constant_per_s": {"rev-vdW-DF2": [11.7, 12.3, 12.6], "r²SCAN+rVV10": [11.5, 12.0, 12.4], "optB88-vdW": [10.8, 11.5, 12.0], "range": [0.9, 0.8, 0.6]}, "unbound_at_this_structure_or_too_weakly_bound_for_a_rate_in": ["RPBE"]}, "in_rev-vdW-DF2": {"bonded": "no bond to the slab", "bonds_to_the_slab_Å": "none, and the nearest contact is 2.28 Å", "own_bonds_Å": {"C1–C5": 1.53, "C5–C7": 1.53, "C5–C11": 1.53}, "bader_charge_e": -0.06, "bader_charges_e": {"C1": 0.02, "C5": 0.07, "C7": 0.01, "C11": 0.02}, "work_function_eV": {"clean": 4.89, "with_it": 4.69}, "largest_move_of_a_slab_atom_Å": 0.02, "wavenumbers_cm-1": "27 38 42 60 78 85 221 258 259 359 362 428 782 891 892 925 953 954 1157 1159 1163 1287 1292 1346 1346 1375 1424 1425 1427 1448 1450 1455 2677 2914 2915 2920 2974 2978 2980 2982 2985 2988", "structure_Å": "C1 0.00 0.00 3.72; H2 0.99 0.36 3.38; H3 0.02 -0.05 4.82; H4 -0.13 -1.03 3.34; C5 -1.12 0.92 3.24; H6 -1.09 0.92 2.12; C7 -2.50 0.39 3.64; H8 -2.66 -0.63 3.25; H9 -3.30 1.04 3.26; H10 -2.59 0.35 4.74; C11 -0.91 2.36 3.69; H12 0.06 2.75 3.34; H13 -1.71 3.02 3.31; H14 -0.92 2.43 4.79"}, "run_times": ["a search for a fragment's poses with the learned potential PET-MAD (78 atoms): 420 s on 16 vCPUs (AMD EPYC).", "relaxations with a learned potential, and not DFT (78 atoms): 15 s on one shared H100.", "rev-vdW-DF2 relaxation of a slab, 6 runs (64 to 78 atoms): 23 to 264 s each on 16 vCPUs (AMD EPYC).", "rev-vdW-DF2 single point on a slab, with a search for lower electronic states, 3 runs (64 to 78 atoms): 12 to 223 s each on 16 vCPUs (AMD EPYC).", "r²SCAN+rVV10 single point on a slab, with a search for lower electronic states, 2 runs (64 to 78 atoms): 68 to 155 s each on 16 vCPUs (AMD EPYC).", "optB88-vdW single point on a slab, with a search for lower electronic states, 2 runs (64 to 78 atoms): 25 to 48 s each on 16 vCPUs (AMD EPYC, Intel Xeon).", "RPBE single point on a slab, with a search for lower electronic states, 2 runs (64 to 78 atoms): 17 to 45 s each on 16 vCPUs (AMD EPYC).", "rev-vdW-DF2 force constants of an adsorbate by finite differences in the DFT code, 3 runs (78 atoms): 417 to 491 s each on 16 vCPUs (AMD EPYC, Intel Xeon)."]}